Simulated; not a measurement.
{"step": "H2* → 2 H*", "covered_by": "Si*, 25 in the cell, or 15.8 a nm²", "face": "PtSi(011)", "about": "Part of a network of reactions for the thermal atomic layer deposition of PtSi on itself. The slab was cut from the crystal at rev-vdW-DF2's lattice (a = 5.657, b = 3.626, c = 5.967 Å), and is 8.2 Å thick, with its lowest 50% of atoms held and Si outermost. In rev-vdW-DF2 it had the lowest surface energy of 37 endings of 9 low-index faces that aren't polar, each in its smallest cell, at chemical potentials midway between those of the film's equilibria with its two neighbouring solids. In rev-vdW-DF2's tests of this slab with Cl, CO and an adatom, a finer k-mesh than the energies' moved an energy of adsorption by up to 0.02 eV (1.4%), and more held layers by 0.11 eV (9.7%), where the percentages are of those energies' mean size.", "method": "Plane-wave PAW DFT in our DFT code. rev-vdW-DF2 made the structures and vibrations, from starts that learned potentials proposed, and r²SCAN+rVV10, optB88-vdW and RPBE are single points on those structures. optB88-vdW is close kin to rev-vdW-DF2, so their agreement shows little. RPBE has no dispersion, so it binds large fragments too weakly, to the slab and to each other. A star marks what is adsorbed. Energies are electronic, with no zero-point energy unless they say so. PET-MAD ran with D3 dispersion. The slab is Pt48Si48, with its lowest 48 atoms held, in a cell of 1.58 nm² by 27.5 Å, with a dipole correction. Its k-mesh is 2×2 shifted for structures and 2×2 shifted for energies, which are extrapolated from a Gaussian smearing of 0.2 eV. Each energy had a search for lower electronic states. rev-vdW-DF2's also tested for a magnet, and the other methods have spin only where it found one. In a bond or a structure the slab's atoms are marked (s) and the layer's (l), and z is from the slab's highest atom under the layer alone. Atoms count as bonded within 1.22 times the sum of their covalent radii plus 0.1 Å, and hollows of different stacking aren't told apart. Wavenumbers are with the slab held still, so by the reduced mass the stretch of a bond to one of its atoms is too low, by up to about half where that atom is much the lighter. The layer is held still too, so the stretch of a heavy atom's bond to one of its light atoms can be several times too low. The layer serves as the surface. Its atoms stay near their places in the lowest arrangement found in which all touch the slab, and none of the slab's moves by over about 1.8 Å. Each energy is taken against that layer alone. Whatever the equation names is added to the whole layer. Whether such a layer would form, or last at a process's temperature, isn't tested here. Each reactant and product is at its lowest found, in a cell of its own with the whole layer. But H2* was sought by landing the free molecule, so a lower form may lie behind a barrier. A path may pass through such a form, and the values still count from the given one.", "the_layer_alone_in_rev-vdW-DF2": {"copies_by_their_bonds": {"Si to 1 Pt and 1 Si": 13, "Si to 1 Si": 7, "Si to 1 Pt and 2 Si": 2, "Si to 2 Pt and 1 Si": 2, "no bond to the slab": 1}, "contacts_of_bonding_length_between_copies": {"Si–Si": 39}, "it_rebuilds_the_face": "It moves atoms of the slab by up to about 0.8 Å."}, "search": "The learned potential PET-MAD began 18 scans and 40 guesses with the bonds half made, and refined the lowest. DFT tried 3 of its lowest paths, and a lower one may exist. Moves between sites are taken to be faster than the step.", "known_errors": ["Against 15 barriers of small molecules on Ru, Rh, Ir and NiAl, derived from measurements (three are those of functionals that match molecular beams, one of them RPBE), the mean absolute error was 0.41 eV (46% of the mean size) in rev-vdW-DF2, 0.50 (55%) in r²SCAN+rVV10, 0.35 (39%) in optB88-vdW and 0.16 (18%) in RPBE. On average rev-vdW-DF2 put the 7 from the gas 0.56 eV (77%) too low, the 5 splittings on the surface 0.29 eV (31%) too low and the 3 recombinations 0.28 eV (22%) too high. In rev-vdW-DF2, 29 differences between them of over 0.2 eV (0.87 on average) were 58% off, and 86% had the right sign. So rev-vdW-DF2 missed our pass mark (0.2 eV and 25%, with differences under 50% off and 85% right in sign). RPBE met it. Trends between faces are barely tested. No measured case had a halogen, a precursor or a large ligand, or was on Mo or a silicide.", "That check is of clean faces. Among spectators only two values were checked, water's binding among O on Ru and CO's barrier to burning among O on Rh (with 0.44 of a layer, against the measured 0.5), and the mean absolute error was 0.18 eV (20% of the mean size) in rev-vdW-DF2, 0.33 (37%) in r²SCAN+rVV10, 0.18 (21%) in optB88-vdW and 0.27 (30%) in RPBE. These are too few for a pass.", "A lower arrangement may exist. A fragment that is no step's reactant has seldom had such a start.", "Of 161 random states and tops on covered faces, a search twice as long from another seed found one lower by over 0.1 eV for 29 (18%), by 1.12 eV at most, and only a higher one for 25. It found one for 1 of the 2 that had none.", "In 14 random cases with no spin in the narrower cells, VASP's r²SCAN+rVV10 gave the saddles' heights over their two ends within 0.008 eV of this program's on average (1.0% of their mean size), and 0.04 eV at worst."], "outcome": "The top is a saddle that was converged on DFT's forces, with a negative curvature along its mode. DFT relaxations from its two sides gave the structures before and after it. Those could stop at 0.05 eV/Å, so either may be a shelf and no true minimum.", "top_above_the_reactants_eV": {"covered": {"rev-vdW-DF2": 0.68, "r²SCAN+rVV10": 0.63, "optB88-vdW": 0.69, "RPBE": 0.77, "range": "0.14 eV, 20% of their mean size (0.06 eV without RPBE)"}, "clean": {"rev-vdW-DF2": 0.43, "r²SCAN+rVV10": 0.31, "optB88-vdW": 0.5, "RPBE": 0.5}}, "top_above_the_free_molecule_eV": {"covered": {"rev-vdW-DF2": 0.61, "r²SCAN+rVV10": 0.57, "optB88-vdW": 0.6, "RPBE": 0.8, "range": "0.23 eV, 36% of their mean size (0.04 eV without RPBE)", "signs": "agree"}, "clean": {"rev-vdW-DF2": 0.37, "r²SCAN+rVV10": 0.26, "optB88-vdW": 0.43, "RPBE": 0.51}}, "top_above_the_products_eV": {"covered": {"rev-vdW-DF2": 1.88, "r²SCAN+rVV10": 1.85, "optB88-vdW": 2.15, "RPBE": 1.74, "range": "0.41 eV, 22% of their mean size (0.30 eV without RPBE)"}, "clean": {"rev-vdW-DF2": 1.66, "r²SCAN+rVV10": 1.9, "optB88-vdW": 1.7, "RPBE": 1.7}}, "reaction_energy_eV": {"covered": {"rev-vdW-DF2": -1.21, "r²SCAN+rVV10": -1.22, "optB88-vdW": -1.46, "RPBE": -0.97, "range": "0.49 eV, 40% of their mean size (0.25 eV without RPBE)", "signs": "agree"}, "clean": {"rev-vdW-DF2": -1.23, "r²SCAN+rVV10": -1.59, "optB88-vdW": -1.2, "RPBE": -1.2}}, "rise_of_the_top_from_the_clean_face_eV": {"rev-vdW-DF2": 0.23, "r²SCAN+rVV10": 0.3, "optB88-vdW": 0.17, "RPBE": 0.29, "range": "0.13 eV, 53% of their mean size (0.13 eV without RPBE)", "signs": "agree"}, "rates": {"about": "By transition-state theory, at kT/h over the highest in free energy of the top and the two sides, with no tunnelling, diffusion or count of equivalent paths. Where two fragments meet, a constant is per site, and is to be multiplied by both coverages. The adsorbate's atoms vibrate harmonically on a rigid slab, with imaginary modes and those under 50 cm⁻¹ raised to that, which understates the entropy of what is loosely bound. They leave out the layer's own vibrations and the entropy of its arrangements.", "°C": [200, 300, 400], "forward": {"rev-vdW-DF2_zero_point_change_to_the_top_eV": 0.0, "rev-vdW-DF2_prefactor_over_the_top_at_300_°C_per_s": "6.4e+09", "log10_rate_constant_per_s": {"rev-vdW-DF2": [2.7, 3.8, 4.6], "r²SCAN+rVV10": [3.2, 4.2, 4.9], "optB88-vdW": [2.6, 3.7, 4.5], "RPBE": [1.7, 3.0, 3.9], "range": [1.5, 1.2, 1.0], "range_without_RPBE": [0.6, 0.5, 0.4]}}, "backward": {"rev-vdW-DF2_zero_point_change_to_the_top_eV": -0.1, "rev-vdW-DF2_prefactor_over_the_top_at_300_°C_per_s": "8.5e+12", "log10_rate_constant_per_s": {"rev-vdW-DF2": [-6.2, -2.8, -0.4], "r²SCAN+rVV10": [-5.7, -2.5, -0.1], "optB88-vdW": [-9.0, -5.1, -2.4], "RPBE": [-4.6, -1.5, 0.7], "range": [4.4, 3.6, 3.1], "range_without_RPBE": [3.3, 2.6, 2.3]}}, "from_the_gas": {"about": "Of an ideal gas that is trapped at every collision, and then either leaves or takes this step, on 15 sites a nm².", "collisions_per_site_and_s_at_10_Pa": [57000.0, 52000.0, 48000.0], "log10_chance_per_collision": {"rev-vdW-DF2": [-8.3, -7.2, -6.3], "r²SCAN+rVV10": [-7.8, -6.8, -6.0], "optB88-vdW": [-8.2, -7.1, -6.3], "RPBE": [-10.3, -8.8, -7.8], "range": [2.5, 2.0, 1.8], "range_without_RPBE": [0.5, 0.4, 0.3]}}}, "in_rev-vdW-DF2": {"apart": {"H2*": "no bond to the slab", "H*": "H to 1 Si"}, "along_the_path": {"before": {"eV_against_the_top_on_the_structures_mesh": -0.66, "parting_H1–H2_Å": 0.75, "bonded": "no bond to the slab"}, "top": {"eV_against_the_top_on_the_structures_mesh": 0.0, "parting_H1–H2_Å": 0.93, "bonded": "H to 1 Si (×2)"}, "after": {"eV_against_the_top_on_the_structures_mesh": -1.26, "parting_H1–H2_Å": 2.92, "bonded": "H to 1 Si (×2)"}}, "at_the_top": {"bonds_to_the_slab_Å": {"H1–Si(l)": [1.81], "H2–Si(l)": [1.9]}, "own_bonds_Å": {"H1–H2": 0.93}, "bader_charge_e": -0.24, "bader_charges_e": {"H1": -0.24, "H2": -0.0}, "work_function_eV": {"the_layer_alone": 4.58, "with_it": 4.5}, "wavenumbers_cm-1": "598i 395 698 856 1114 1701", "structure_Å": "H1 0.00 0.00 3.56; H2 -0.80 0.41 3.33; Si(l) 1.03 -0.26 2.09; Si(l) -1.79 1.36 2.01"}}, "doubts": ["Some of these results are doubtful; see the notes after them."], "notes_on_the_results": {"doubts": ["In rev-vdW-DF2 1 of 5 starts of H2* on the clean face didn't stay as they were. The lowest of those left the surface or changed its bonds, 0.01 eV above the given state.", "H* moves distant atoms of the slab or the layer by up to 0.87 Å, so its energy may include a change of the face itself.", "In rev-vdW-DF2 1 of 5 starts of H* didn't stay as they were. The lowest of those moved an atom of the surface by 1.7 Å, 0.22 eV below the given state, which may be short-lived."]}, "run_times": ["a search for a fragment's layers with the learned potential PET-MAD (124 atoms): 2,722 s on 16 vCPUs (AMD EPYC).", "anneals by molecular dynamics, and relaxations with a learned potential, and not DFT (121 atoms): 119 s on one shared H100.", "relaxations with a learned potential, and not DFT (121 atoms): 1 s on one shared H100.", "rev-vdW-DF2 relaxation of a slab in our DFT code, 5 runs (121 atoms): 138 to 265 s each on 16 vCPUs (AMD EPYC, Intel Xeon).", "rev-vdW-DF2 single point on a slab in our DFT code, with a search for lower electronic states, 4 runs (121 to 123 atoms): 43 to 455 s each on 16 vCPUs (AMD EPYC, Intel Xeon).", "a search for a fragment's poses with the learned potential PET-MAD (123 atoms): 174 s on 16 vCPUs (AMD EPYC).", "a search for a step's saddles with the learned potential PET-MAD (123 atoms): 1,921 s on 16 vCPUs (AMD EPYC).", "rev-vdW-DF2 search for a saddle and its ends in our DFT code, with the learned potential PET-MAD choosing the steps (123 atoms): 2,613 s on 16 vCPUs (Intel Xeon).", "r²SCAN+rVV10 single point on a slab in our DFT code, with a search for lower electronic states, 2 runs (121 to 123 atoms): 185 to 398 s each on 16 vCPUs (AMD EPYC, Intel Xeon).", "optB88-vdW single point on a slab in our DFT code, with a search for lower electronic states, 2 runs (121 to 123 atoms): 41 to 71 s each on 16 vCPUs (AMD EPYC).", "RPBE single point on a slab in our DFT code, with a search for lower electronic states, 2 runs (121 to 123 atoms): 41 to 62 s each on 16 vCPUs (Intel Xeon).", "rev-vdW-DF2 force constants of an adsorbate by finite differences in our DFT code (123 atoms): 1,097 s on 16 vCPUs (Intel Xeon)."]}